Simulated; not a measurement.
{"formula": "C14H12ClCuN2O4", "space_group": "C2/c", "property": "spin–orbit splittings at the band edges", "method": {"name": "r²SCAN with spin–orbit coupling", "program": "dft", "known_error": "In our tests on 11 semiconductors with no atom heavier than tellurium, r²SCAN's split-off energies were typically 5% under the measured ones (in Carrier and Wei, arXiv:cond-mat/0403409), while its gaps are usually too narrow, and its spin splittings have had only one test against measurement (Sakano et al., arXiv:1205.3005)."}, "notes": ["The bands, and so the gap, were made self-consistent with spin–orbit coupling, with no atom moved.", "The crystal has an inversion, which with time reversal keeps every level twofold, so no band's spins are split.", "Coordinates of k are in the reciprocal axes of the conventional cell.", "The remaining notes are on the crystal's structure and ground state.", "r²SCAN binds monovalent Cu in halides too weakly against divalent Cu and the metal, by 0.3 to 0.5 eV for each Cu atom in our tests against measurement. So it makes the real CuCl, CuBr and CuI unstable, and halides with less Cu too stable.", "r²SCAN+rVV10 puts Cu's and Ag's filled d levels too high, so such a compound's gap is typically 0.6 to 1.1 eV too narrow, and can close."], "values": {"r²SCAN_gap_without_the_coupling_eV": 1.05, "r²SCAN_gap_with_the_coupling_eV": 1.03, "valence_top_at": "near k = (0.58, 0.08, −0.25)", "conduction_bottom_at": "near k = (0.33, 0, 0.17)", "valence_spin_splitting_meV": 0, "valence_spin_splitting_coefficient_α_eV_Å": 0, "conduction_spin_splitting_meV": 0, "conduction_spin_splitting_coefficient_α_eV_Å": 0}, "structure": {"cell": {"a": 11.123, "b": 11.442, "c": 10.784, "beta": 105.36}, "sites": [["N", "8f", 0.0996, 0.0043, 0.4138], ["H", "8f", 0.0502, 0.3965, 0.9379], ["H", "8f", 0.0532, 0.1699, 0.8766], ["H", "8f", 0.0618, 0.3859, 0.4727], ["H", "8f", 0.1516, 0.1731, 0.4691], ["H", "8f", 0.182, 0.2399, 0.0902], ["H", "8f", 0.212, 0.3827, 0.3159], ["Cu", "4e", 0, 0.0573, 0.25], ["C", "8f", 0.0237, 0.4435, 0.5336], ["C", "8f", 0.1071, 0.1096, 0.9471], ["C", "8f", 0.1629, 0.0826, 0.4998], ["C", "8f", 0.1674, 0.3899, 0.7265], ["C", "8f", 0.1787, 0.1483, 0.065], ["C", "8f", 0.237, 0.0511, 0.6196], ["C", "8f", 0.2465, 0.067, 0.1523], ["O", "8f", 0.1187, 0.4772, 0.6465], ["O", "8f", 0.1402, 0.2879, 0.7045], ["Cl", "4e", 0, 0.2589, 0.25]], "relaxed_in": "r²SCAN+rVV10", "starting_structure": "a measured one from the Crystallography Open Database"}, "ground_state": {"method": "r²SCAN+rVV10", "program": "dft", "energy_above_hull_meV_per_atom": 253, "magnetic_order": "none"}, "notes_on_the_results": {"notes": ["Without the coupling, neither edge is a threefold level that lies clear of the other bands, so no split-off energy is given.", "The remaining notes are on the crystal's structure and ground state.", "Its volume ends 5% smaller than in the measured structure from which it began. The calculation leaves out thermal and zero-point expansion."]}, "run_times": {"this_property": ["r²SCAN single point, 2 runs (68 atoms): 9 s (18 k-points) and 18 s (75 k-points) on 16 vCPUs (AMD EPYC).", "r²SCAN single point with band energies, 3 runs (68 atoms, 18 k-points): from 12 s (bands at 37 k-points) to 23 s (bands at 49 k-points) on 16 vCPUs (AMD EPYC), summing to 55 s.", "r²SCAN+SOC single point with band energies (68 atoms, 18 k-points, with a search for the band edges over many further k-points): 40 s on 16 vCPUs (AMD EPYC).", "Together these used 33 vCPU-minutes."]}}